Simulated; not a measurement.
{"material": "Fm-3m YP(100) on C2/m Ni₃Sn₄(001)", "family": "joints between two conductors", "design": {"substrate": "Ni3Sn4", "film": "YP", "fit": 1}, "method": "One abrupt interface between two stoichiometric slabs in vacuum, at 0 K, with the film strained to the substrate. Indices are on the axes of each space group's standard setting. Each crystal was relaxed beforehand in r²SCAN+rVV10 in VASP. The learned potential PET-MAD ranked its faces and endings, and with D3 chose the arrangement, and but for magnetic metals and some other magnets set the film's thinning and inner displacements and each slab's far face, which DFT holds as they are. r²SCAN+rVV10 in our DFT code (PAW, 480 eV, dipole correction) relaxed up to 6 Å on each side of the interface, and the same atoms of each slab alone, for up to three pairs of endings. The values are those of the pair with the highest work of separation less the cost of its two cuts, which is the potential's less what the bare slabs gain in DFT.", "check_against_measurements": {"summary": "The works were compared with published values for 30 pairs. The 6 pairs of solid elements, whose values rest on estimated surface energies, were 0.27 J/m² off (root mean square), but the 24 of a metal on a carbide, nitride or boride, mostly measured as liquid drops and then raised by 28% (the median by which the solid metals' calculated surface energies exceed their liquids' measured surface tensions), were 1.3 J/m² too high on average, and their differences hardly beat predicting none (1.15 against 1.26 J/m²). The work functions of 41 faces, nearly all of elements, were 0.31 eV off, and 0.11 eV too low on average. Works between other compounds, and the distance, are unchecked. About a fifth of the library was added after this comparison: most of its magnets, ordered alloys and semimetals, every crystal of over 24 atoms, and those with Pr, Nd or a noble gas.", "properties": {"work of separation": {"bar": "missed, with an error in a change of 1.18 J/m², against a bar of 0.45 and 1.44 for predicting no change", "least_change_taken_as_resolved": "1.45 J/m²"}, "contact potential": {"bar": "missed, with an error in a change of 0.41 eV, against a bar of 0.30 and 0.82 for predicting no change", "least_change_taken_as_resolved": "0.45 eV"}}}, "warnings": ["Nothing tests how far the two crystals would react in time, or whether this interface could be grown. Other faces, endings or oxygen contents can give very different values."], "caution": "Some of these results are doubtful; see the notes after them.", "substrate": {"formula": "Ni3Sn4", "space_group": "C2/m", "lattice_lengths_A": [12.135, 4.041, 5.201], "face": "(001)", "cells_in_the_ending": 1, "outer_planes_before_relaxing": "NiSn, Sn at 0.7 Å, Ni at 1.7 Å, Sn at 2.6 Å", "on_the_relaxed_bare_face": "each element's outermost atom lies at a depth of 0.0 Å for Sn and 0.1 Å for Ni", "bare_work_function_eV": 4.43}, "film": {"formula": "YP", "space_group": "Fm-3m", "lattice_lengths_A": [5.67, 5.67, 5.67], "face": "(100)", "cells_in_the_ending": 1, "outer_planes_before_relaxing": "YP, YP at 2.8 Å", "on_the_relaxed_bare_face": "each element's outermost atom lies at a depth of 0.0 Å for P and 0.1 Å for Y", "note": "The lattice lengths are the unstrained crystal's, and the bare levels the strained film's.", "bare_work_function_eV": 4.04}, "fit": "3 cells of YP(100) on 2 of Ni₃Sn₄(001), with [011] along [010], in 49.0 Å² and 72 atoms; the film is strained by +0.9% and +0.8% in the plane and +0.0% along its normal", "values": {"work_of_separation_J_per_m2": 1.29, "shortest_distance_across_A": 2.27, "contact_potential_eV": -0.38}, "standard_errors": {"contact_potential_eV": 0.06}, "definitions": {"work_of_separation_J_per_m2": "The energy to part the interface into two relaxed slabs, with the film still strained.", "shortest_distance_across_A": "The shortest distance between an atom of the substrate and one of the film.", "contact_potential_eV": "The film's work function less the substrate's, on the bare faces that join.", "standard_errors": "Rough allowances for tied endings, a field in a slab, charge in r²SCAN's bands or a semimetal's gap on the k-mesh. They aren't statistical, and leave out the method's own error."}, "search": ["the learned potential PET-MAD, with D3's dispersion, relaxed 32 placings, and has a work of separation of 1.31 J/m² for this one", "Ni₃Sn₄ ends, before relaxing and in one cell of its face, in NiSn, Sn at 0.7 Å, Ni at 1.7 Å, Sn at 2.6 Å", "YP ends, before relaxing and in one cell of its face, in YP, YP at 2.8 Å"], "other_endings": [], "bonding": "shortest distance across 2.27 Å (P–Ni, the film's atom first); contacts within 1.17 times their covalent radii and 0.7 Å of both atoms' shortest: P–Ni 2.0 per nm² at 2.27 Å, P–Sn 4.1 per nm² at 2.61–2.83 Å, Y–Ni 2.0 per nm² at 2.74 Å, Y–Sn 4.1 per nm² at 3.03–3.20 Å", "structure": {"cell_A": [[4.041, 0.0, 0.0], [0.0, 12.135, 0.0], [0.0, 0.0, 40.32]], "symbols": "Ni Sn Sn Ni Sn Sn Ni Ni Sn Sn Ni Sn Sn Ni Ni Sn Sn Ni Sn Sn Ni Ni Sn Sn Ni Sn Sn Ni Ni Sn Sn Ni Sn Sn Ni Ni Sn Sn Ni Sn Sn Ni Y P Y P Y P Y P Y P Y P Y P Y P Y P Y P Y P Y P Y P Y P Y P", "substrate_atoms": 42, "positions_from_the_learned_potential_A": [[4.04, 0.56, 6.71], [2.02, 2.15, 6.63], [4.04, 5.04, 7.08], [4.04, 2.74, 8.13], [0.0, 0.36, 9.16], [2.02, 3.19, 9.68], [0.0, 4.87, 9.85], [2.02, 5.28, 11.48], [2.02, 0.92, 11.6], [0.0, 3.71, 12.23], [0.0, 1.36, 13.17], [2.02, 5.09, 14.11], [2.02, 1.81, 14.74], [0.0, 3.52, 14.86], [2.02, 3.9, 16.53], [0.0, 5.59, 16.66], [0.0, 2.35, 17.34], [4.04, 12.09, 18.18], [2.02, 3.77, 19.18], [2.02, 0.59, 19.53], [4.04, 2.23, 20.07], [2.02, 6.63, 6.71], [4.04, 8.22, 6.63], [2.02, 11.11, 7.08], [2.02, 8.8, 8.13], [2.02, 6.43, 9.16], [4.04, 9.26, 9.68], [2.02, 10.94, 9.85], [4.04, 11.34, 11.48], [0.0, 6.98, 11.6], [2.02, 9.78, 12.23], [2.02, 7.43, 13.17], [0.0, 11.15, 14.11], [4.04, 7.88, 14.74], [2.02, 9.58, 14.86], [0.0, 10.01, 16.43], [2.02, 11.66, 16.61], [2.02, 8.47, 17.14], [2.02, 6.11, 18.24], [0.01, 9.92, 19.57], [0.01, 6.72, 19.79], [2.03, 8.29, 19.57], [2.07, 0.23, 33.58], [0.05, 10.34, 33.69], [0.05, 10.34, 30.86], [2.06, 0.23, 30.83], [2.07, 0.23, 28.01], [0.05, 10.34, 28.01], [0.04, 10.32, 25.2], [2.06, 0.23, 25.25], [2.07, 0.25, 22.55], [0.04, 10.4, 22.39], [2.07, 8.32, 33.58], [0.05, 6.3, 33.69], [0.05, 6.3, 30.86], [2.06, 8.32, 30.83], [2.07, 8.32, 28.01], [0.05, 6.29, 28.01], [0.04, 6.31, 25.18], [2.06, 8.31, 25.16], [2.06, 8.38, 22.29], [0.04, 6.26, 22.37], [2.07, 4.28, 33.58], [0.05, 2.25, 33.69], [0.05, 2.25, 30.86], [2.06, 4.27, 30.83], [2.07, 4.27, 28.01], [0.05, 2.25, 28.01], [0.04, 2.27, 25.18], [2.06, 4.28, 25.16], [2.06, 4.21, 22.36], [0.04, 2.25, 22.35]], "relaxed_positions_A": [[4.04, 0.56, 6.71], [2.02, 2.15, 6.63], [4.04, 5.04, 7.08], [4.04, 2.74, 8.13], [0.0, 0.36, 9.16], [2.02, 3.19, 9.68], [0.0, 4.87, 9.85], [2.02, 5.28, 11.48], [2.02, 0.92, 11.6], [0.0, 3.71, 12.23], [0.0, 1.36, 13.17], [2.02, 5.09, 14.11], [2.02, 1.81, 14.74], [0.0, 3.52, 14.86], [2.02, 3.9, 16.55], [0.0, 5.58, 16.7], [0.0, 2.35, 17.33], [4.05, 12.07, 18.16], [2.03, 3.76, 19.18], [2.02, 0.51, 19.53], [4.05, 2.16, 20.06], [2.02, 6.63, 6.71], [4.04, 8.22, 6.63], [2.02, 11.11, 7.08], [2.02, 8.8, 8.13], [2.02, 6.43, 9.16], [4.04, 9.26, 9.68], [2.02, 10.94, 9.85], [4.04, 11.34, 11.48], [0.0, 6.98, 11.6], [2.02, 9.78, 12.23], [2.02, 7.43, 13.17], [0.0, 11.15, 14.11], [4.04, 7.88, 14.74], [2.02, 9.58, 14.86], [0.0, 10.03, 16.45], [2.02, 11.68, 16.59], [2.02, 8.49, 17.15], [2.03, 6.12, 18.27], [0.01, 9.89, 19.6], [0.01, 6.73, 19.79], [2.03, 8.27, 19.56], [2.05, 0.24, 33.58], [0.03, 10.35, 33.7], [0.03, 10.35, 30.86], [2.05, 0.24, 30.83], [2.05, 0.24, 28.02], [0.03, 10.35, 28.02], [0.03, 10.33, 25.21], [2.05, 0.24, 25.25], [2.05, 0.26, 22.55], [0.03, 10.41, 22.38], [2.05, 8.33, 33.58], [0.03, 6.31, 33.7], [0.03, 6.31, 30.86], [2.05, 8.33, 30.83], [2.05, 8.33, 28.02], [0.03, 6.3, 28.02], [0.03, 6.31, 25.19], [2.05, 8.31, 25.16], [2.05, 8.39, 22.3], [0.03, 6.26, 22.35], [2.05, 4.28, 33.58], [0.03, 2.26, 33.7], [0.03, 2.26, 30.86], [2.05, 4.28, 30.83], [2.05, 4.28, 28.02], [0.03, 2.26, 28.02], [0.03, 2.28, 25.18], [2.05, 4.28, 25.16], [2.05, 4.23, 22.34], [0.03, 2.24, 22.33]], "largest_force_eV_per_A": 0.022}, "notes_on_the_results": {"warnings": ["YP has few states at its Fermi level, which its faces, strain or doping can therefore move, and it's calculated without spin–orbit coupling. On this k-mesh its slab shows a gap of 0.12 eV, within which that level is unsure, and the standard errors allow half of it."]}, "run_times": ["structure search with the learned potential PET-MAD and D3 (72 atoms): 93 s on 16 vCPUs (AMD EPYC).", "r²SCAN+rVV10 relaxation of a slab in our DFT code, 3 runs (30 to 72 atoms): 24 to 230 s each on 16 vCPUs (Intel Xeon).", "r²SCAN+rVV10 single point of a slab in our DFT code (72 atoms): 176 s on 60 vCPUs (AMD EPYC).", "r²SCAN+rVV10 single point of a slab in our DFT code, 2 runs (30 to 42 atoms): 84 to 185 s each on 16 vCPUs (Intel Xeon)."]}